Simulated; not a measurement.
{"material": "amorphous In₆₀Sn₃₅Ga₅ oxide", "family": "amorphous oxide semiconductors", "design": {"base": "In", "second": "Sn", "second_percent": 35, "third": "Ga", "third_percent": 5, "fourth": null, "fourth_percent": 0}, "nominal_atomic_percent": {"Ga": 1.87, "In": 22.43, "O": 62.62, "Sn": 13.08}, "method": "The learned potential PET-MAD-S 1.6 cooled 6 melts of about 99 atoms (starting temperature 3600 to 3900 K) at 79 to 85 K/ps, with its pressure corrected to DFT's, to 45% of their starting temperature, and then to 300 K in a few ps. r²SCAN+rVV10 then relaxed each glass's atoms and volume at 0 K. Springs kept the hot anions from pairing. So fast a quench leaves more disorder than a real glass has, and the composition may really crystallise or unmix. VASP then calculated the cells in r²SCAN+rVV10 at one k-point, without spin. A cell counts as relaxed if no force is over 0.15 eV/Å. A learned potential proposes how the ions follow a strain or a field, and directions in which it slides are pinned. That can leave one cell's modulus a fifth too high. The moduli are Voigt's averages, an upper bound. Neighbours are counted within 1.32 times the cation's usual distance to its three nearest anions, and their means are over the cations. The mean bond length averages each kind of bond's median. The formation energy is from the elements' crystals and molecules, whose runs had their own cutoff and k-meshes, with no correction. The electrons' responses are plain r²SCAN's. ε∞ is from our DFT code, by perturbation theory on a 3×3×3 mesh, with the cells as VASP had relaxed them. The ions' part of κ is VASP's, with Born charges from a finite field at one k-point. The spectrum is VASP's, of independent electrons on a 3×3×3 mesh, with the empty bands raised by HSE06's shift. Tauc's line is fitted where α is 30,000 to 200,000 per cm, and no gap is given where it ends well below the cells' lowest transitions. The index is at 633 nm, from our DFT code's ε∞, with that spectrum's dispersion.", "check_against_measurements": {"summary": "Against measurements on dense films and bulk glasses of oxides and oxynitrides, this method's mean error, and its root-mean-square error in a change, were: density 1% low and 5% (45 cases); Young's modulus 18% low and 21% (29 cases); index 1% high and 3% (34 cases); dielectric constant κ 3% low and 37% (76 cases); Tauc gap 13% low and 23% (31 cases, and 1 with no value). Over amorphous materials of all sorts, they were 1% high and 2% for 50 bond lengths, and 1% high and 13% for 53 coordination numbers. No formation energy or thermal conductivity was compared. Those cases had ε∞ from VASP's finite field at one k-point, so the index and κ with our DFT code's ε∞ haven't been compared with measurements.", "properties": {"density": {"bar": "met", "least_change_taken_as_resolved": "12%"}, "Young's modulus": {"bar": "missed, with an error in a change of 21% (23% among films), against a bar of 11% and 64% for predicting no change", "least_change_taken_as_resolved": "26%"}, "refractive index": {"bar": "missed, with an error in a change of 4.1% among films, against a bar of 3.5% and 19% for predicting no change", "least_change_taken_as_resolved": "7%"}, "dielectric constant κ": {"bar": "missed, with an error in a change of 37% (45% among films), against a bar of 15% and 90% for predicting no change", "least_change_taken_as_resolved": "57%"}, "mean bond length": {"bar": "missed, with an error in a change of 2.7% among films, against a bar of 2% and 22% for predicting no change", "least_change_taken_as_resolved": "4%"}, "mean coordination number": {"bar": "missed, with an error in a change of 13% (15% among films), against a bar of 10% and 69% for predicting no change", "least_change_taken_as_resolved": "17%"}}}, "density_g_per_cm3": {"mean": 6.635, "standard_error": 0.068, "cells": 6}, "youngs_modulus_gpa": {"mean": 114.658, "standard_error": 2.239, "cells": 6}, "refractive_index": {"mean": 2.159, "standard_error": 0.015, "cells": 4}, "static_dielectric_constant": {"mean": 15.747, "standard_error": 0.751, "cells": 4}, "tauc_gap_ev": {"mean": 2.132, "standard_error": 0.02, "cells": 4}, "mean_coordination": {"mean": 5.658, "standard_error": 0.078, "cells": 6}, "mean_bond_length_angstrom": {"mean": 2.112, "standard_error": 0.005, "cells": 6}, "formation_energy_ev_per_atom": {"mean": -1.785, "standard_error": 0.004, "cells": 6}, "reuss_lower_bound_on_youngs_modulus_gpa": 106.973, "neighbours": {"Ga": {"O": {"number": 4.727, "median_distance_angstrom": 1.902}}, "In": {"O": {"number": 5.692, "median_distance_angstrom": 2.158}}, "O": {"Ga": {"number": 0.14, "median_distance_angstrom": 1.902}, "In": {"number": 2.035, "median_distance_angstrom": 2.158}, "Sn": {"number": 1.202, "median_distance_angstrom": 2.058}}, "Sn": {"O": {"number": 5.731, "median_distance_angstrom": 2.058}}}, "spectrum": {"note": "Near and below the gap it includes the defect states that so fast a quench leaves.", "photon_energy_ev": [1.1, 1.6, 2.1, 2.6, 3.1, 3.6, 4.1, 4.6, 5.1], "epsilon_2": [0.0, 0.024, 0.052, 0.15, 0.418, 0.875, 1.155, 1.349, 1.616]}, "notes_on_the_results": {"remarks": ["HSE06's highest filled and lowest empty levels at Γ, which may be a defect's, lie 1.53, 2.15, 2.27, 1.99 eV apart in the cells. It puts the six levels on each side of the gap 1.08 eV further apart, on average, than r²SCAN does.", "Tauc's line is fitted to the cells' mean r²SCAN spectrum of independent electrons, raised by that much, where α is 30,000 to 200,000 cm⁻¹. α first reaches 10,000 cm⁻¹ at 2.70 eV and 100,000 cm⁻¹ at 4.00 eV, in the mean spectrum without one cell whose r²SCAN gap is under 1 eV and under half of the widest cell's.", "The cells' own indices are 2.129, 2.174, 2.141, 2.193, and those cells' mean density is 6.670 g/cm³.", "These cells' mean spectrum absorbs at the index's wavelength (α is about 1,000 cm⁻¹), so that figure is the real part."]}, "run_times": ["r²SCAN response to a field in our DFT code, 4 runs (99 atoms): 28 to 35 s each on one H100."]}